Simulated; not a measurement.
{"formula": "Ba2MgZn3Al4", "space_group": "P-4m2", "property": "optical response and colour of a metal", "method": {"name": "r²SCAN", "program": "dft", "known_error": "In our tests on 21 metals, its reflectance near 633 nm missed the measured one by 4 percentage points in the median, but by 19 to 28 in copper, TiN and AuAl₂, and in an earlier test by 38 in VN."}, "notes": ["The spectrum is that of independent particles, without local fields or spin–orbit coupling. The free electrons' damping isn't calculated, but taken as 0.1 eV. The transitions between bands are smeared by 0.1 eV, and their lifetimes, which would smooth peaks and dips, are left out.", "A reflectance is a flat surface's at normal incidence, and the colour is that of its mirror reflection in daylight. They and ε are means over polarisations. The film is free-standing and has that mean ε, and the sunlight is AM1.5G. The sphere is far smaller than the wavelength, and a value for a range is a mean over photon energy. The dip is the lowest clear local minimum from 390 to 750 nm, and its place is only rough.", "The lowest plasmon is taken as the first energy at which ε₁ rises through zero with an ε₂ under 2, or under 5 if that zero is sharp. The strongest peak of energy loss can lie far higher. Over 8 eV ε₁ often grazes zero, so the plasmon can be many eV wide, and another zero could have counted. Its energy hasn't been tested against measurement."], "structure": {"cell": {"a": 4.543, "c": 11.395}, "sites": [["Ba", "2g", 0, 0.5, 0.2566], ["Mg", "1a", 0, 0, 0], ["Zn", "1b", 0.5, 0.5, 0], ["Zn", "2g", 0, 0.5, 0.6254], ["Al", "1c", 0.5, 0.5, 0.5], ["Al", "1d", 0, 0, 0.5], ["Al", "2g", 0, 0.5, 0.8618]], "relaxed_in": "r²SCAN", "starting_structure": "a calculated one from the Alexandria database"}, "values": {"unscreened_plasma_energy_of_free_electrons_eV": 4.82, "least_unscreened_plasma_energy_over_polarisations_eV": 4.5, "polarisation_of_plasmon_and_onset": "none, as they are those of the mean ε", "lowest_plasmon_eV": 11.22, "interband_onset_eV": null, "reflectance_percent": {"450 nm": 54, "550 nm": 55, "633 nm": 58, "650 nm": 57}, "permittivity_at_633_nm": {"ε1": -4.0, "ε2": 23}, "dip_in_reflectance": {"wavelength_nm": 420, "reflectance_percent": 54}, "interband_ε2": {"0.5 eV": 40, "0.75 eV": 30, "1 eV": 21, "1.25 eV": 15, "1.5 eV": 18, "2 eV": 21, "3 eV": 14, "5 eV": 4.1}, "plasmonic_quality_−ε1/ε2_at_633_nm": 0.18, "colour_CIELAB": {"L*": 80, "a*": 2, "b*": 2, "C*": 3}, "sunlight_absorbed_by_an_opaque_piece_percent": 40, "daylight_through_a_10_nm_film_percent": 25, "width_of_hyperbolic_range_eV": 0.0, "absorption_of_a_small_sphere_in_water_um2_per_um3": {"400 to 700 nm": 16, "700 to 1350 nm": 7.1}, "mean_interband_ε2_from_800_to_2500_nm": 23}, "ground_state": {"method": "r²SCAN", "program": "dft", "energy_above_hull_meV_per_atom": 51, "magnetic_order": "none"}, "notes_on_the_results": {"notes": ["The free electrons' plasma energy is 4.82 eV (5.0 across c and 4.5 along c). The mean ε₁ first rises through zero at 1.41 eV, but with an ε₂ of 16 that is too damped to count as a plasmon. The lowest zero that is sharp, or has little loss, is the plasmon at 11.22 eV.", "Up to 8 eV, the mean ε₂ of the transitions between bands has a local peak of 24 at 1.8 eV. It is already over 1 at 0.3 eV, the lowest energy that is looked at, so no onset is given. A clear window, in which it stays under 1 just above the plasmon, is looked for only where the plasmon lies under 5 eV.", "At 633 nm, by axis, ε is −6.6 + 26i across c and 1.1 + 16i along c. Depending on the polarisation, it reflects 63% across c and 49% along c, a contrast of 13 points by the unrounded values.", "The absorption of a small sphere of it in water has no strong, clear peak between 0.5 and 5 eV, but rises to 126 μm² per μm³ by 5 eV. The sphere's plasmon needs ε₁ near −3.5 and a small ε₂.", "From 1.83 eV to 2.12 eV, ε₁ is negative for one polarisation and positive for another, and that is the widest of several such stretches. But to count as hyperbolic it has to be larger in size than ε₂ in both, and no such range is 0.05 eV wide. Within that stretch it comes nearest at 1.88 eV, where ε is −2.9 + 28i across c and 1.6 + 16i along c."]}, "run_times": {"this_property": ["r²SCAN single point with independent-particle optics (10 atoms, 256 k-points, 128-point k-mesh for the optics, 117 bands, k·p interpolation between the k-points): 96 s on 4 vCPUs (AMD EPYC)."]}}